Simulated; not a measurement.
{"formula": "SrPtZn2", "space_group": "Pnma", "property": "optical response and colour of a metal", "method": {"name": "r²SCAN", "program": "dft", "known_error": "In our tests on 21 metals, its reflectance near 633 nm missed the measured one by 4 percentage points in the median, but by 19 to 28 in copper, TiN and AuAl₂, and in an earlier test by 38 in VN."}, "notes": ["The spectrum is that of independent particles, without local fields or spin–orbit coupling. The free electrons' damping isn't calculated, but taken as 0.1 eV. The transitions between bands are smeared by 0.1 eV, and their lifetimes, which would smooth peaks and dips, are left out.", "A reflectance is a flat surface's at normal incidence, and the colour is that of its mirror reflection in daylight. They and ε are means over polarisations. The film is free-standing and has that mean ε, and the sunlight is AM1.5G. The sphere is far smaller than the wavelength, and a value for a range is a mean over photon energy. The dip is the lowest clear local minimum from 390 to 750 nm, and its place is only rough.", "The lowest plasmon is taken as the first energy at which ε₁ rises through zero with an ε₂ under 2, or under 5 if that zero is sharp. The strongest peak of energy loss can lie far higher. Over 8 eV ε₁ often grazes zero, so the plasmon can be many eV wide, and another zero could have counted. Its energy hasn't been tested against measurement."], "caution": "The crystal's structure or ground state is in some doubt; see the notes after the results.", "structure": {"cell": {"a": 7.814, "b": 6.915, "c": 6.044}, "sites": [["Sr", "4c", 0.0395, 0.25, 0.1093], ["Pt", "4c", 0.3577, 0.25, 0.8402], ["Zn", "8d", 0.1487, 0.0604, 0.5827]], "relaxed_in": "r²SCAN", "starting_structure": "a guess, made by putting other elements into another crystal's structure, and relaxing or resizing it with learned potentials"}, "values": {"unscreened_plasma_energy_of_free_electrons_eV": 3.11, "least_unscreened_plasma_energy_over_polarisations_eV": 2.69, "polarisation_of_plasmon_and_onset": "along b", "lowest_plasmon_eV": 11.28, "interband_onset_eV": null, "reflectance_percent": {"450 nm": 45, "550 nm": 51, "633 nm": 56, "650 nm": 56}, "permittivity_at_633_nm": {"ε1": -3.4, "ε2": 17}, "dip_in_reflectance": {"wavelength_nm": 490, "reflectance_percent": 44}, "interband_ε2": {"0.5 eV": 53, "0.75 eV": 36, "1 eV": 25, "1.25 eV": 27, "1.5 eV": 22, "2 eV": 16, "3 eV": 11, "5 eV": 4.9}, "plasmonic_quality_−ε1/ε2_at_633_nm": 0.2, "colour_CIELAB": {"L*": 76, "a*": 3, "b*": 6, "C*": 7}, "sunlight_absorbed_by_an_opaque_piece_percent": 44, "daylight_through_a_10_nm_film_percent": 31, "width_of_hyperbolic_range_eV": 0.0, "absorption_of_a_small_sphere_in_water_um2_per_um3": {"400 to 700 nm": 20, "700 to 1350 nm": 5.8}, "mean_interband_ε2_from_800_to_2500_nm": 31}, "ground_state": {"method": "r²SCAN", "program": "dft", "energy_above_hull_meV_per_atom": 0, "magnetic_order": "none"}, "notes_on_the_results": {"notes": ["The free electrons' plasma energy is 3.11 eV (2.9 along a, 3.7 along b and 2.7 along c). The plasmon is given for light polarised along b, where the crystal conducts best. That polarisation's ε₁ first rises through zero at 2.39 eV, but with an ε₂ of 9.3 that is too damped to count as a plasmon. The lowest zero that is sharp, or has little loss, is the plasmon at 11.28 eV.", "For light polarised along b, the ε₂ of the transitions between bands is already over 1 at 0.3 eV, the lowest energy that is looked at, so no onset is given. A clear window, in which it stays under 1 just above the plasmon, is looked for only where the plasmon lies under 5 eV.", "At 633 nm, depending on the polarisation, it reflects 59% along a, 54% along b and 54% along c, a contrast of 6 points by the unrounded values.", "The absorption of a small sphere of it in water has no strong, clear peak between 0.5 and 5 eV, but rises to 88 μm² per μm³ by 5 eV. The sphere's plasmon needs ε₁ near −3.5 and a small ε₂.", "From 0.63 eV to 1.82 eV, ε₁ is negative for one polarisation and positive for another, and that is the widest of several such stretches. But to count as hyperbolic it has to be larger in size than ε₂ in both, and no such range is 0.05 eV wide. Within that stretch it comes nearest at 0.96 eV, where ε is 14 + 22i along a, −20 + 31i along b and −5.7 + 30i along c.", "The remaining notes are on the crystal's structure and ground state.", "Learned potentials relaxed some other structures of this formula and put them higher, and DFT didn't calculate them, so one may still be lower."]}, "run_times": {"this_property": ["r²SCAN single point with independent-particle optics (16 atoms, 200 k-points, 100-point k-mesh for the optics, 239 bands, k·p interpolation between the k-points): 2.8 min on 16 vCPUs (Intel Xeon)."]}}